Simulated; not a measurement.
{"formula": "Ba4AuIn2", "space_group": "I4/mmm", "property": "magnetic ground state among collinear orders", "method": {"name": "r²SCAN", "program": "dft", "known_error": "On metals with no moment on V to Ni or in an f shell in our tests, it told rightly whether a magnet has a net moment or is an antiferromagnet in 4 of 7, gave moments to 7 of 18 that have no magnetic order, and made weak magnets' moments several times too large. Its competing phases and elements may have used any of our builds. Put on one zero, their energies agreed within 0.13 meV per atom in nine of ten, but about one magnetic run in fifty ended in another state."}, "notes": ["The moments are spins alone, and a site's is that within a sphere whose radius is about 0.4 of its atom's shortest bond.", "The values with spin–orbit coupling rest on a further run, with no atom moved and the spins started along c. All the others leave it out.", "The polarisation is averaged over about 0.1 eV."], "caution": "Some of these results are doubtful; see the notes after them.", "values": {"magnetic_order": "ferromagnetic", "kind_of_order_is_decided_in_this_method": false, "net_moment_μB_per_formula_unit": 0.64, "magnetisation_T": 0.027, "site_moments_μB": {"Au": 0.03, "In": 0.04}, "spin_polarisation_at_fermi_level_percent": 2, "with_spin_orbit": {"net_spin_moment_μB_per_formula_unit": 0.6}, "without_it_on_the_same_k_points": {"net_spin_moment_μB_per_formula_unit": 0.62}, "list_of_orders": [{"order": "parallel spins", "energy_meV_per_magnetic_atom": 0}, {"order": "no moments", "energy_meV_per_magnetic_atom": 17.7}]}, "structure": {"cell": {"a": 5.702, "c": 17.366}, "sites": [["Ba", "8g", 0, 0.5, 0.1201], ["Au", "2a", 0, 0, 0], ["In", "4e", 0, 0, 0.2529]], "relaxed_in": "r²SCAN", "starting_structure": "a calculated one from the Alexandria database"}, "ground_state": {"method": "r²SCAN", "program": "dft", "energy_above_hull_meV_per_atom": 62}, "notes_on_the_results": {"notes": ["By their coarse meshes of k-points, the list's energies can be several meV off.", "The magnetic order is undecided, since a rougher run with opposed spins, which are slight within the atomic spheres, ended near or below parallel spins and wasn't followed up. The values are for the lowest of the other states. DFT often gives a metal weak moments that the real one lacks, so this one's may not be real.", "No state is clearly lower than this one, of those found from six collinear starts. The list's distances and energies, per Au, are from rougher runs with fewer k-points, on the structure relaxed from parallel spins. With the two compared states relaxed and with the full k-points, the best other state lies 16.4 meV per Au higher. Most of the moment lies outside the spheres of the atoms that count as magnetic, so these energies aren't couplings between those atoms' spins. One rougher run, whose opposed spins are slight within the atomic spheres, ended 2.2 meV per Au above parallel spins, and isn't counted among the other states. So parallel spins may lead by less or not at all."]}}